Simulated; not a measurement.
{"formula": "AsSF", "space_group": "P2_1/m", "property": "infrared spectrum", "method": {"name": "r²SCAN+rVV10, from the harmonic vibrations at Γ and the Born charges, with the response to a field in r²SCAN", "program": "dft", "known_error": "In our tests of r²SCAN on 200 measured infrared and Raman lines of 41 crystals, half of the frequencies were within 1.6% and nine in ten within 7%, soft ones worst, but no intensity was compared with a measurement."}, "notes": ["By symmetry, the optical modes are 6Ag + 3Bg, seen in Raman spectra alone; and 2Au + 4Bu, seen in infrared spectra alone.", "Only a few kinds of bond are examined in naming a mode's motion, so it may also stretch others.", "The lines are at their harmonic, transverse frequencies. Stability away from Γ wasn't calculated. Intensities are areas, averaged over directions and for a mole of the formula as it's written. A relative one has the largest as 100, and is null where symmetry forbids the line. Brackets give the direction of the field that is absorbed. Only the main shares of the kinetic energy are given.", "The remaining notes are on the crystal's structure and ground state.", "The gap in r²SCAN+rVV10 is typically 20 to 30% too narrow, by our tests."], "caution": "Some of these results are doubtful; see the notes after them.", "structure": {"cell": {"a": 4.668, "b": 3.266, "c": 8.117, "beta": 92.7}, "sites": [["As", "2e", 0.2366, 0.25, 0.1702], ["S", "2e", 0.764, 0.25, 0.6393], ["F", "2e", 0.6166, 0.25, 0.1407]], "relaxed_in": "r²SCAN+rVV10", "starting_structure": "a calculated one from the Alexandria database"}, "values": {"infrared_active_lines": 6, "strongest_line_cm-1": 521, "its_intensity_km_per_mol": 312, "total_intensity_km_per_mol": 735, "highest_polar_longitudinal_frequency_cm-1": 596, "lines": [{"frequency_cm-1": 60, "symmetry": "Ag", "relative_intensity": null, "raman_active": true, "kinetic_energy": "As 50%, S 41%", "motion": "shifts AsF groups"}, {"frequency_cm-1": 62, "symmetry": "Bg", "relative_intensity": null, "raman_active": true, "kinetic_energy": "As 66%, S 25%", "motion": "shifts AsF groups"}, {"frequency_cm-1": 69, "symmetry": "Ag", "relative_intensity": null, "raman_active": true, "kinetic_energy": "As 59%, S 27%", "motion": "shifts AsF groups"}, {"frequency_cm-1": 79, "symmetry": "Bu (⊥ b)", "relative_intensity": 2, "raman_active": false, "kinetic_energy": "S 48%, F 38%"}, {"frequency_cm-1": 108, "symmetry": "Ag", "relative_intensity": null, "raman_active": true, "kinetic_energy": "F 42%, S 33%, As 25%"}, {"frequency_cm-1": 158, "symmetry": "Au (∥ b)", "relative_intensity": 11, "raman_active": false, "kinetic_energy": "F 85%", "motion": "turns AsF groups"}, {"frequency_cm-1": 168, "symmetry": "Bg", "relative_intensity": null, "raman_active": true, "kinetic_energy": "F 90%", "motion": "turns AsF groups"}, {"frequency_cm-1": 229, "symmetry": "Bu (⊥ b)", "relative_intensity": 6, "raman_active": false, "kinetic_energy": "F 51%, S 34%, As 15%"}, {"frequency_cm-1": 245, "symmetry": "Ag", "relative_intensity": null, "raman_active": true, "kinetic_energy": "F 55%, S 32%", "motion": "turns AsF groups"}, {"frequency_cm-1": 317, "symmetry": "Au (∥ b)", "relative_intensity": 85, "raman_active": false, "kinetic_energy": "S 71%, As 29%", "motion": "stretches As–S"}, {"frequency_cm-1": 323, "symmetry": "Bg", "relative_intensity": null, "raman_active": true, "kinetic_energy": "S 73%, As 27%", "motion": "stretches As–S"}, {"frequency_cm-1": 444, "symmetry": "Bu (⊥ b)", "relative_intensity": 31, "raman_active": false, "kinetic_energy": "S 64%, As 33%", "motion": "stretches As–S"}, {"frequency_cm-1": 457, "symmetry": "Ag", "relative_intensity": null, "raman_active": true, "kinetic_energy": "S 67%, As 32%", "motion": "stretches As–S"}, {"frequency_cm-1": 521, "symmetry": "Bu (⊥ b)", "relative_intensity": 100, "raman_active": false, "kinetic_energy": "F 77%, As 20%", "motion": "stretches As–F"}, {"frequency_cm-1": 530, "symmetry": "Ag", "relative_intensity": null, "raman_active": true, "kinetic_energy": "F 80%, As 20%", "motion": "stretches As–F"}]}, "ground_state": {"method": "r²SCAN+rVV10", "program": "dft", "energy_above_hull_meV_per_atom": 54, "magnetic_order": "none"}, "notes_on_the_results": {"notes": ["The second strongest line, at 317 cm⁻¹, is 85% as strong as the strongest, so a small error could make them change places.", "The Born charges, as means over directions and each element's atoms, are 2.30 for As, −1.09 for S and −1.21 for F. A line's dipole needn't follow from the mean Born charges, since their principal values run from 1.40 to 2.98 for As, from −2.31 to −0.08 for S and from −2.31 to −0.64 for F.", "The remaining notes are on the crystal's structure and ground state.", "The crystal's relaxation began in space group P-1 with 6 atoms in the primitive cell, and ended within 0.03 Å of the higher symmetry of space group P2_1/m.", "Started from a learned potential's guess instead, DFT relaxes the crystal into another form, with space group C2/m and 20.57 Å³ per atom, which is 5 meV per atom lower."]}, "run_times": {"this_property": ["r²SCAN+rVV10 finite-difference Γ-point phonons with their ground state (6 atoms, 120 k-points): 32 s on 16 vCPUs (AMD EPYC).", "r²SCAN DFPT permittivity and Born charges with their ground state (6 atoms, 120 k-points, further k-points of its own for the field's response): 18 s on 16 vCPUs (AMD EPYC).", "Together these used 13 vCPU-minutes."]}}